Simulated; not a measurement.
{"formula": "Ta2C", "space_group": "P-3m1", "property": "dilute substitutional solute", "of": {"solute": "P"}, "method": {"name": "r²SCAN supercell, relaxed in a fixed cell and corrected for its strain", "program": "dft", "known_error": "In pure non-magnetic metals, plain r²SCAN missed 22 measured heats of solution by 0.13 eV on average and up to 0.5, 32 changes of volume by 0.6 Å³ and up to 3.8, with transition metals' the worst, and 18 bindings with a vacancy by 0.07 eV and up to 0.2, and all three heats at saturation were 0.3 to 0.7 eV too high; no compound was checked."}, "notes": ["One atom of P took the place of one of C or Ta in a supercell of 54 atoms that repeats every 9.3 Å, and the atoms were relaxed in the fixed cell. Each of two unlike sites was calculated.", "No site between the atoms was calculated. Each relaxation kept its starting symmetry, so a lower form with less would have been missed. Zero-point motion and the entropy of vibrations are left out.", "The values leave out spin–orbit coupling."], "caution": "Some of these results are doubtful; see the notes after them.", "structure": {"cell": {"a": 3.11, "c": 4.943}, "sites": [["Ta", "2d", "1/3", "2/3", 0.2534], ["C", "1a", 0, 0, 0]], "relaxed_in": "r²SCAN", "starting_structure": "a measured one from the Crystallography Open Database"}, "values": {"replaces": "C", "heat_of_solution_from_its_element_eV": -0.08, "chemical_potential_of_the_replaced_atom_for_that_heat_from_its_element_eV": -2.09, "heat_of_solution_at_saturation_eV": 2.37, "change_of_volume_Å3_per_solute_atom": 8.8, "strongest_binding_with_a_neighbouring_vacancy_that_is_not_rare_at_that_chemical_potential_eV": 0.23, "that_vacancy_is_of": "C"}, "ground_state": {"method": "r²SCAN", "program": "dft", "energy_above_hull_meV_per_atom": 0, "magnetic_order": "none"}, "notes_on_the_results": {"notes": ["Its heat of solution on C is −0.08 eV, counted from black P (space group Cmce; measured enthalpies usually start from red P or else from white P, which lies higher), so dissolving it gives off heat. That is for the growth of the host that favours the solute most, with a chemical potential, counted from the element at 0 K, of −2.09 eV for C, in equilibrium with elemental Ta. It would be 3.10 eV on Ta, in the growth that favours each. So those differences aren't site preferences. In a growth in which the host is poorest in C, the P prefers the site of C to that of Ta by 3.82 eV. In a growth in which the host is poorest in Ta, the P prefers the site of C to that of Ta by 1.90 eV. At saturation the heat on C is 2.37 eV, with chemical potentials, counted from the elements at 0 K, of −1.66 eV for P and −1.31 eV for C, in equilibrium with solid Ta₂P from the Materials Project. The higher that is, the less dissolves.", "Relaxing moves the nearest atoms: 6 Ta by 0.14 Å outwards on average. By the cell's stress and the host's bulk modulus, each atom of P would swell the crystal by 8.8 Å³, or 64% of a mean atom's volume. For the fixed cell's strain, 0.06 eV has been taken off its energy there. For so large a misfit, larger cells changed the heats by up to 0.2 eV in our tests. No moment was put on the solute.", "Its binding energy with a vacancy of C at 3.11 Å is 0.23 eV, so they attract. There the P, which is on C, moves 0.08 Å towards the empty site. With other neighbours it is 1.81 eV for Ta at 2.19 Å. Each is counted from the solute and the vacancy in cells of their own, with every cell corrected for its strain. A lone vacancy takes 1.42 eV on C and 5.45 eV on Ta, in the growth for which the heat of solution is given. A kind that takes over 0.3 eV more than the cheapest is rare, and its binding doesn't count.", "The remaining notes are on the crystal's structure and ground state.", "Learned potentials relaxed some other structures of this formula and put them higher, and DFT didn't calculate them, so one may still be lower."]}, "run_times": {"this_property": ["Choice of a supercell: 4 s on 16 vCPUs (Intel Xeon).", "r²SCAN single point, 3 runs (3 atoms, 4,374 k-points): 35 to 93 s each on 4 vCPUs, summing to 2.8 min.", "r²SCAN single point, 12 runs: from 26 s (53 atoms, 3×3×3 k-mesh, spin-polarised) to 5.4 min (53 atoms, 243 k-points) on 16 vCPUs (AMD EPYC), summing to 19 min.", "r²SCAN relaxation in a fixed cell, 12 runs (3×3×3 k-mesh): from 18 s (54 atoms, 4 steps) to 93 s (53 atoms, 7 steps) on 16 vCPUs (AMD EPYC), summing to 9.0 min.", "Together these used 7.7 vCPU-hours.", "Its runs, timed or not, include those on the perfect crystal, but not any shared ones behind its elements' energies and its competing phases."]}}